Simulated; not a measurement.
{"formula": "Bi2CuF12", "space_group": "P-1", "property": "relaxed structure and formation energy", "method": {"name": "r²SCAN+rVV10", "program": "dft", "known_error": "On layered crystals in our tests, it missed measured formation enthalpies by 0.08 eV per atom and volumes by 1.9% on average; but in 131 F-rich crystals, r²SCAN+rVV10, mostly without a U, made every volume smaller than the measured one, by 6% on average. Its competing phases and elements may have used any of our builds. Put on one zero, their energies agreed within 0.13 meV per atom in nine of ten, but about one magnetic run in fifty ended in another state."}, "notes": ["A learned potential took the relaxation's first steps, and DFT finished it. No distortion of lower symmetry was looked for, except any that an order of spins or orbitals brings, so the crystal may be unstable against one.", "The values with spin–orbit coupling rest on a further run, with no atom moved and the spins started along c. All the others leave it out. In our tests on four compounds of Pb, formation energies lay 0.12 eV per atom below measured enthalpies on average without the coupling, and 0.03 below with it.", "The hull is built from a list of measured and predicted phases of these elements, in the same method. Most of those were relaxed by a learned potential and then loosely by DFT, which in a few left the potential's cell as it was.", "In our tests the cohesive energies of 22 transition metals missed by 0.4 eV per atom on average, and a compound carries its elements' errors in proportion.", "Without spin–orbit coupling, which lowers free atoms of Tl, Pb, Bi and Po, the cohesive energy is too high.", "A label such as F1 counts that element's sites, in the structure's order.", "The formation energy is relative to rhombohedral Bi, fcc Cu and F₂ molecules.", "Our list of phases has no other structure of this formula, so none was compared.", "Without a U, the gap in r²SCAN+rVV10 of a compound with moments on an open d shell can be several times too narrow.", "r²SCAN+rVV10 can choose the wrong magnetic order, or give one to a crystal that really has none."], "caution": "Some of these results are doubtful; see the notes after them.", "structure": {"cell": {"a": 4.984, "b": 5.402, "c": 8.594, "alpha": 75.24, "beta": 88.64, "gamma": 63.22}, "sites": [["Bi", "2i", 0.2174, 0.5189, 0.7236], ["Cu", "1a", 0, 0, 0], ["F", "2i", 0.1875, 0.2459, 0.9407], ["F", "2i", 0.183, 0.2491, 0.6174], ["F", "2i", 0.2208, 0.2427, 0.2804], ["F", "2i", 0.2576, 0.7512, 0.8755], ["F", "2i", 0.3017, 0.7588, 0.535], ["F", "2i", 0.3368, 0.7305, 0.2023]], "relaxed_in": "r²SCAN+rVV10", "before_relaxation": {"source": "a guess, made by putting other elements into another crystal's structure, and relaxing or resizing it with learned potentials", "space_group": "P-1", "cell": {"a": 5.12, "b": 5.396, "c": 8.905, "alpha": 76.38, "beta": 89.15, "gamma": 63.23}, "sites": [["Bi", "2i", 0.2113, 0.5194, 0.726], ["Cu", "1a", 0, 0, 0], ["F", "2i", 0.1648, 0.2549, 0.934], ["F", "2i", 0.1836, 0.2483, 0.6197], ["F", "2i", 0.2169, 0.2334, 0.2853], ["F", "2i", 0.237, 0.7609, 0.8757], ["F", "2i", 0.2998, 0.7503, 0.5453], ["F", "2i", 0.3581, 0.7255, 0.1914]]}}, "values": {"formation_energy_eV_per_atom": -1.984, "energy_above_hull_meV_per_atom": 13, "cohesive_energy_eV_per_atom": 3.31, "band_gap_eV": 0.77, "gap_is_direct": false, "least_direct_gap_eV": 0.86, "density_g_per_cm3": 5.93, "volume_Å3_per_atom": 13.24, "magnetic_order": "ferromagnetic", "kind_of_order_is_decided_in_this_method": false, "net_moment_μB_per_formula_unit": 1.0, "formation_energy_with_spin_orbit_eV_per_atom": -1.916, "band_gap_with_spin_orbit_eV": 0.77, "dimensions_of_bonding": 2, "is_polar": false, "nearest_neighbours_Å": {"Cu–F": 1.91, "Bi–F": 1.97}, "neighbours": {"Bi": "6 F at 1.97 to 2.11 Å [BiF₆ octahedron, angles 81 to 100°]", "Cu": "6 F (2 at 1.91, 2 at 1.93 and 2 at 2.15 Å) [CuF₆ octahedron, uneven bonds]", "F1 and F4": "1 Cu at 1.91 to 1.93 Å and 1 Bi at 2.10 to 2.11 Å (Cu–F–Bi 136 to 137°)", "F2, F3 and F5": "1 Bi at 1.97 Å", "F6": "1 Bi at 2.02 Å and 1 Cu at 2.15 Å (Bi–F–Cu 146°)"}, "shortest_distances_of_other_pairs_Å": {"Bi–Cu": 3.73}, "lowest_mixture_of_other_formulas": [{"formula": "BiF5", "space_group": "I4/m", "share_of_atoms": 0.6, "formation_energy_eV_per_atom": -1.98, "structure_is_from": "the Materials Project"}, {"formula": "CuF3", "space_group": "R-3c", "share_of_atoms": 0.267, "formation_energy_eV_per_atom": -1.698, "structure_is_from": "our own calculations"}, {"formula": "BiF3", "space_group": "Pnma", "share_of_atoms": 0.133, "formation_energy_eV_per_atom": -2.671, "structure_is_from": "the Materials Project"}], "energy_above_that_mixture_meV_per_atom": 13}, "notes_on_the_results": {"notes": ["Through its 6 F, Bi shares corners with 3 Cu. Through its 6 F, Cu shares corners with 6 Bi.", "The strongest bonds, judged by their lengths, form layers, and the shortest contact between those is F–F at 2.77 Å.", "The magnetic order is undecided, since the lowest states are too close to rank with confidence.", "The band gap is indirect, from the zone-boundary point k = (0, 0, 0.5) to a point near k = (0.26, 0.49, −0.19). Both edges of the gap belong to the minority spin. The least direct gap within one spin lies at a point near k = (0.25, 0.43, −0.24). Here k is in the reciprocal axes of the conventional cell.", "Spin–orbit coupling changes the gap by at most a third, and on average narrows the direct gaps by under a third of the least one, so the bands are taken not to be inverted by it."]}, "run_times": {"relaxation_and_ground_state": ["The learned potential PET-MAD, first guess at the structure, which DFT may not use (15 atoms): 10 s on 4 vCPUs (Intel Xeon).", "r²SCAN+rVV10 single point, 17 runs: from 7 s (15 atoms, 108 k-points, light settings) to 36 s (60 atoms, 36 k-points, spin-polarised, light settings) on 16 vCPUs (AMD EPYC), summing to 4.5 min.", "r²SCAN+rVV10 relaxation, 5 runs (spin-polarised): from 26 s (15 atoms, 224 k-points, 2 steps) to 1.7 min (60 atoms, 64 k-points, 4 steps) on 16 vCPUs (AMD EPYC), summing to 4.3 min.", "r²SCAN+rVV10 single point with band energies, 3 runs (15 atoms, spin-polarised): from 12 s (75 k-points, bands at 22 k-points) to 34 s (256 k-points, bands at 324 k-points) on 16 vCPUs (AMD EPYC), summing to 72 s.", "r²SCAN+rVV10+SOC single point with band energies, 2 runs (15 atoms, 75 k-points): 2.8 min (bands at 22 k-points) and 7.4 min (with a search for the band edges over many further k-points) on 16 vCPUs (AMD EPYC).", "Together these used 5.4 vCPU-hours."]}}